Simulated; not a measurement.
{"formula": "C26H24CoN10O4S4", "space_group": "P-1", "property": "Bader charges", "method": {"name": "r²SCAN+rVV10, with Bader's analysis of the density", "program": "our DFT code", "known_error": "In our tests on over 100 crystals, our DFT code's and VASP's mean charges of an element differed by 0.01 e in the median, and by about 0.3 e at most, in perchlorates, where our DFT code's match a calculation with all the electrons."}, "notes": ["Sites are numbered by element in the order of the structure's list, and are given only where an element's atoms differ by 0.05 e or more.", "A Bader charge is not an oxidation state: in a salt it's usually smaller, and in an alloy it also counts how the atoms share the space.", "Our own script averages the atoms' charges, and gives any maximum of the density on a bond between two like atoms of a non-metal or metalloid to those atoms.", "The remaining notes are on the crystal's structure and ground state.", "Without a U, the gap in r²SCAN+rVV10 of a compound with moments on an open d shell can be several times too narrow.", "r²SCAN+rVV10 can choose the wrong magnetic order, or give one to a crystal that really has none."], "caution": "The crystal's structure or ground state is in some doubt; see the notes after the results.", "structure": {"cell": {"a": 6.898, "b": 8.114, "c": 14.703, "alpha": 107.14, "beta": 92.63, "gamma": 112.62}, "sites": [["Co", "1a", 0, 0, 0], ["C", "2i", 0.0412, 0.9295, 0.1909], ["C", "2i", 0.0144, 0.116, 0.7276], ["C", "2i", 0.0828, 0.658, 0.6373], ["C", "2i", 0.2084, 0.704, 0.5699], ["C", "2i", 0.2322, 0.7295, 0.9794], ["C", "2i", 0.2216, 0.1507, 0.7101], ["C", "2i", 0.291, 0.0875, 0.8545], ["C", "2i", 0.2861, 0.1939, 0.6241], ["C", "2i", 0.3509, 0.6425, 0.7271], ["C", "2i", 0.3623, 0.1379, 0.7761], ["C", "2i", 0.4154, 0.7145, 0.5815], ["C", "2i", 0.4504, 0.2511, 0.4905], ["C", "2i", 0.4887, 0.6872, 0.6638], ["O", "2i", 0.1616, 0.5357, 0.1899], ["O", "2i", 0.2533, 0.2475, 0.0932], ["N", "2i", 0.093, 0.0547, 0.8715], ["N", "2i", 0.1497, 0.6247, 0.7138], ["N", "2i", 0.1631, 0.2101, 0.5593], ["N", "2i", 0.1945, 0.8633, 0.9925], ["N", "2i", 0.2558, 0.2429, 0.4843], ["H", "2i", 0.0792, 0.3533, 0.372], ["H", "2i", 0.0996, 0.8746, 0.3213], ["H", "2i", 0.0406, 0.4763, 0.221], ["H", "2i", 0.0956, 0.5562, 0.1372], ["H", "2i", 0.1415, 0.7281, 0.5094], ["H", "2i", 0.199, 0.9555, 0.1736], ["H", "2i", 0.2176, 0.355, 0.1269], ["H", "2i", 0.3817, 0.3026, 0.0675], ["H", "2i", 0.3937, 0.0705, 0.9056], ["H", "2i", 0.4022, 0.6177, 0.7908], ["H", "2i", 0.3506, 0.3018, 0.3223], ["H", "2i", 0.5269, 0.1697, 0.7681], ["S", "2i", 0.2827, 0.544, 0.9623], ["S", "2i", 0.4656, 0.7781, 0.4052]], "relaxed_in": "r²SCAN+rVV10", "starting_structure": "a measured one from the Crystallography Open Database"}, "values": {"mean_charges_e": {"Co": 1.45, "C": 0.27, "O": -1.24, "N": -1.09, "H": 0.27, "S": 0.23}, "charges_of_unlike_sites_e": {"C1": 0.54, "C2": 0.0, "C3": 0.57, "C4": -0.03, "C5": 0.51, "C6": 0.01, "C7": 0.55, "C8": 0.44, "C9": 0.55, "C10": -0.02, "C11": 0.0, "C12": 0.42, "C13": -0.02, "N1": -1.31, "N2": -1.31, "N3": -0.69, "N4": -1.43, "N5": -0.7, "H1": 0.08, "H2": 0.09, "H3": 0.62, "H4": 0.58, "H5": 0.1, "H6": 0.09, "H7": 0.64, "H8": 0.59, "H9": 0.11, "H10": 0.11, "H11": 0.08, "H12": 0.1, "S1": 0.16, "S2": 0.3}, "mean_basin_volumes_Å3": {"Co": 9.0, "C": 10.0, "O": 18.0, "N": 15.1, "H": 4.8, "S": 26.3}}, "ground_state": {"method": "r²SCAN+rVV10", "program": "our DFT code", "energy_above_hull_meV_per_atom": 237, "magnetic_order": "ferromagnetic", "kind_of_order_is_decided_in_this_method": false}, "notes_on_the_results": {"notes": ["The remaining notes are on the crystal's structure and ground state.", "Its volume ends 7% smaller than in the measured structure from which it began. The calculation leaves out thermal and zero-point expansion.", "The magnetic order is undecided, since the lowest states are too close to rank with confidence.", "With one of its ions in another spin state, the crystal lies lower than in the state to which the values belong."]}, "run_times": {"this_property": ["Our DFT code, r²SCAN+rVV10 single point with Bader charges (69 atoms, 72 k-points, spin-polarised): 7.8 min on 16 vCPUs (Intel Xeon)."]}}